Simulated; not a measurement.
{"formula": "MgPdAs", "space_group": "P4/nmm", "property": "plasma frequency and Fermi velocity", "method": {"name": "r²SCAN", "program": "The DFT code and BoltzTraP2 26.3.1", "known_error": "In our tests on 28 metals, its plasma frequencies missed the measured ones by 13% in the median and were mostly too high, most of all in the magnets Fe and FeSn, at 1.7 and 2.6 times the measured."}, "notes": ["BoltzTraP2 interpolated the bands from 189 irreducible k-points. The sums over the Fermi surface are at 300 K, without spin–orbit coupling. The plasma frequency is Drude's, unscreened. All electrons are taken to have one mean free path λ, which isn't calculated. Correlations that make electrons heavier are left out."], "caution": "The crystal's structure or ground state is in some doubt; see the notes after the results.", "structure": {"origin_choice": 2, "cell": {"a": 4.153, "c": 6.153}, "sites": [["Mg", "2c", 0.25, 0.25, 0.306], ["Pd", "2a", 0.75, 0.25, 0], ["As", "2c", 0.25, 0.25, 0.7385]], "relaxed_in": "r²SCAN", "starting_structure": "a calculated one from the Alexandria database"}, "values": {"plasma_frequency_eV": 4.36, "rms_fermi_velocity_1e5_m_per_s": 5.29, "resistivity_times_mean_free_path_1e-16_ohm_m2": 14.1, "lowest_plasma_frequency_eV": 4.24, "highest_plasma_frequency_eV": 4.58, "resistivity_times_mean_free_path_along_best_axis_1e-16_ohm_m2": 13.2, "resistivity_times_mean_free_path_along_worst_axis_1e-16_ohm_m2": 14.6}, "ground_state": {"method": "r²SCAN", "program": "dft", "energy_above_hull_meV_per_atom": 56, "magnetic_order": "none"}, "notes_on_the_results": {"notes": ["The plasma frequency is 4.24 eV in the ab plane and 4.58 along c, with a root mean square of 4.36. On their own k-mesh, these sums have 0.46 states per eV and atom at the Fermi level.", "The resistivity times λ is 14.6 × 10⁻¹⁶ Ω m² in the ab plane and 13.2 along c, with a harmonic mean of 14.1.", "The remaining notes are on the crystal's structure and ground state.", "The crystal lies 56 meV per atom above another structure of this formula, one from our own calculations in space group I4/mmm."]}, "run_times": {"this_property": ["r²SCAN single point with band energies, 3 runs (6 atoms, 392 k-points): from 11 s (bands at 75 k-points) to 56 s (bands at 320 k-points) on 4 vCPUs, summing to 79 s.", "BoltzTraP2, band interpolation and Boltzmann transport, 2 runs (6 atoms, 4 bands): 3 s (75 irreducible k-points) and 4 s (189 irreducible k-points) on 4 vCPUs (AMD EPYC).", "Together these used 5.7 vCPU-minutes."]}}